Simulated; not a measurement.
{"step": "cyclo[CCHCHCHCHCH]* → CHCHCHCCHCH*", "face": "Ru(10-11)", "about": "Part of a network of reactions for the thermal atomic layer deposition of Ru on itself. The slab was cut from the crystal at rev-vdW-DF2's lattice (a = 2.711, c = 4.276 Å), and is 6.5 Å thick, with its lowest 50% of atoms held. In rev-vdW-DF2 its surface energy is 10% above that of the lowest face that was tried, (0001). In rev-vdW-DF2's tests of this slab with Cl, CO and an adatom, a finer k-mesh than the energies' moved an energy of adsorption by up to 0.02 eV (1.0%), a wider cell (where the site was the same) by 0.008 eV (0.4%), and more held layers by 0.09 eV (4.8%), where the percentages are of those energies' mean size.", "method": "Plane-wave PAW DFT in our DFT code. rev-vdW-DF2 made the structures and vibrations, from starts that learned potentials proposed, and r²SCAN+rVV10, optB88-vdW and RPBE are single points on those structures. optB88-vdW is close kin to rev-vdW-DF2, so their agreement shows little, and RPBE has no dispersion, so it binds large fragments too weakly. A star marks what is adsorbed. Each fragment is alone in its cell on a clean face, where a film that grows is crowded and rough. Energies are electronic, with no zero-point energy unless they say so. The slab is Ru56, with its lowest 28 atoms held, in a cell of 0.93 nm² by 22.5 Å, with a dipole correction. Its k-mesh is 2×2 shifted for structures and 3×3 for energies, which are extrapolated from a Gaussian smearing of 0.2 eV. Each energy had a search for lower electronic states. rev-vdW-DF2's also tested for a magnet, and the other methods have spin only where it found one. Wavenumbers are with the slab held still, so by the reduced mass the stretch of a bond to one of its atoms is too low, by up to about half where that atom is much the lighter. Reactants and products are each at their lowest found, and apart, from runs that aren't among those timed here. Atoms count as bonded within 1.22 times the sum of their covalent radii plus 0.1 Å, and hollows of different stacking aren't told apart.", "search": "The learned potential PET-MAD began 18 scans and 40 guesses with the bonds half made, and refined the lowest, which it also tried at 24 other places. Another learned potential climbed from 32 copies of the lowest tops. DFT tried 2 of the lowest paths, and a lower one may exist. Moves between sites and conformers are taken to be faster than the step. One calculator jumped between all these structures, which is the likely cause of any warning on its trajectory's energy.", "known_errors": ["Against 15 barriers of small molecules on Ru, Rh, Ir and NiAl, derived from measurements (three are those of functionals that match molecular beams, one of them RPBE), the mean absolute error was 0.41 eV (46% of the mean size) in rev-vdW-DF2, 0.50 (55%) in r²SCAN+rVV10, 0.35 (39%) in optB88-vdW and 0.16 (18%) in RPBE. On average rev-vdW-DF2 put the 7 from the gas 0.56 eV (77%) too low, the 5 splittings on the surface 0.29 eV (31%) too low and the 3 recombinations 0.28 eV (22%) too high. In rev-vdW-DF2, 29 differences between them of over 0.2 eV (0.87 on average) were 58% off, and 86% had the right sign. So rev-vdW-DF2 missed our pass mark (0.2 eV and 25%, with differences under 50% off and 85% right in sign). RPBE met it. Trends between faces are barely tested. No measured case had a halogen, a precursor or a large ligand, or was on Mo or a silicide.", "A random 162 steps were searched again on PET-MAD alone, about three times as hard and from another seed. In rev-vdW-DF2 its top was over 0.1 eV lower (about 14% of a typical barrier) in 24, and that much higher in 11. Only 10 of the lower ones were converged saddles that lead to the products, and those were at most 0.5 eV lower.", "As a test of the program alone, VASP made r²SCAN+rVV10 single points on the same structures for 1099 steps of smaller fragments without spin. Its barriers differed from our DFT code's by a mean 0.004 eV (0.6% of their mean size), and by at most 0.03."], "outcome": "The top is a saddle that was converged on DFT's forces, with a negative curvature along its mode. DFT relaxations from its two sides gave the structures before and after it. Those could stop at 0.05 eV/Å, so either may be a shelf and no true minimum.", "top_above_the_reactants_eV": {"rev-vdW-DF2": 1.07, "r²SCAN+rVV10": 1.1, "optB88-vdW": 1.12, "RPBE": 1.09, "range": "0.05 eV, 5% of their mean size (0.05 eV without RPBE)"}, "reaction_energy_eV": {"rev-vdW-DF2": -0.04, "r²SCAN+rVV10": -0.12, "optB88-vdW": 0.08, "RPBE": 0.06, "range": "0.20 eV, of values near zero (0.20 eV without RPBE)", "signs": "differ"}, "rates": {"about": "By transition-state theory, at kT/h over the highest in free energy of the top and the two sides, with no tunnelling, diffusion or count of equivalent paths. Where two fragments meet, a constant is per site, and is to be multiplied by both coverages. The adsorbate's atoms vibrate harmonically on a rigid slab, with imaginary modes and those under 50 cm⁻¹ raised to that, which understates the entropy of what is loosely bound.", "°C": [200, 300, 400], "forward": {"rev-vdW-DF2_zero_point_change_to_the_top_eV": -0.09, "rev-vdW-DF2_prefactor_over_the_top_at_300_°C_per_s": "8.6e+12", "log10_rate_constant_per_s": {"rev-vdW-DF2": [2.4, 4.3, 5.7], "r²SCAN+rVV10": [2.1, 4.1, 5.4], "optB88-vdW": [1.9, 3.9, 5.3], "RPBE": [2.2, 4.1, 5.5], "range": [0.5, 0.4, 0.4], "range_without_RPBE": [0.5, 0.4, 0.4]}}, "backward": {"rev-vdW-DF2_zero_point_change_to_the_top_eV": 0.04, "rev-vdW-DF2_prefactor_over_the_top_at_300_°C_per_s": "9.2e+12", "log10_rate_constant_per_s": {"rev-vdW-DF2": [0.7, 2.9, 4.4], "r²SCAN+rVV10": [-0.5, 1.9, 3.5], "optB88-vdW": [1.4, 3.5, 4.9], "RPBE": [1.5, 3.5, 5.0], "range": [2.0, 1.6, 1.5], "range_without_RPBE": [1.9, 1.6, 1.4]}}}, "in_rev-vdW-DF2": {"apart": {"cyclo[CCHCHCHCHCH]*": "C to 2 Ru (×2); C to 1 Ru (×4)", "CHCHCHCCHCH*": "C to 3 Ru (×2); C to 1 Ru (×3); C to 2 Ru; H to 1 Ru"}, "along_the_path": {"before": {"eV_against_the_top_on_the_structures_mesh": -1.1, "parting_C4–C6_Å": 1.47, "bonded": "C to 2 Ru (×2); C to 1 Ru (×4)"}, "top": {"eV_against_the_top_on_the_structures_mesh": 0.0, "parting_C4–C6_Å": 1.96, "bonded": "C to 2 Ru (×3); C to 1 Ru (×3)"}, "after": {"eV_against_the_top_on_the_structures_mesh": -0.24, "parting_C4–C6_Å": 2.55, "bonded": "C to 2 Ru (×2); C to 1 Ru (×3); C to 3 Ru"}}, "at_the_top": {"bonds_to_the_slab_Å": {"C1–Ru(s)": [2.01, 2.21], "C2–Ru(s)": [2.24], "C4–Ru(s)": [2.11, 2.21], "C6–Ru(s)": [2.09, 2.27], "C8–Ru(s)": [2.27], "C10–Ru(s)": [2.15]}, "own_bonds_Å": {"C1–C2": 1.47, "C2–C4": 1.43, "C6–C8": 1.44, "C1–C10": 1.45, "C8–C10": 1.48}, "bader_charge_e": -0.89, "bader_charges_e": {"C1": -0.29, "C2": -0.12, "C4": -0.25, "C6": -0.27, "C8": -0.1, "C10": -0.11}, "work_function_eV": {"clean": 5.2, "with_it": 4.34}, "d_band_centre_of_the_bonded_atoms_when_clean_eV": -1.38, "largest_move_of_a_slab_atom_Å": 0.17, "wavenumbers_cm-1": "358i 126 180 214 336 356 381 457 466 490 553 576 739 765 789 795 857 880 912 920 1030 1069 1141 1169 1186 1260 1276 1329 2931 2998 3003 3014 3031", "structure_Å": "C1 0.00 0.00 1.50; C2 -0.54 -1.32 1.87; H3 -1.21 -1.33 2.74; C4 0.24 -2.48 1.57; H5 0.21 -3.36 2.23; C6 2.15 -2.03 1.62; H7 2.57 -2.85 2.22; C8 2.37 -0.68 2.07; H9 3.09 -0.52 2.88; C10 1.36 0.38 1.85; H11 1.56 1.37 2.27; Ru(s) 1.22 0.39 -0.29; Ru(s) -1.43 0.43 0.16; Ru(s) -1.42 -2.39 0.11; Ru(s) 1.29 -2.36 -0.25; Ru(s) 3.49 -0.96 0.12"}}, "run_times": ["a search for a fragment's poses with the learned potential PET-MAD (67 atoms): 338 s on 16 vCPUs (AMD EPYC).", "a search for a step's saddles with the learned potential PET-MAD (67 atoms): 686 s on 16 vCPUs (Intel Xeon).", "rev-vdW-DF2 search for a saddle and its ends in our DFT code, with the learned potential PET-MAD choosing the steps (67 atoms): 1,271 s on 16 vCPUs (Intel Xeon).", "rev-vdW-DF2 relaxation of a slab in our DFT code (56 atoms): 27 s on 16 vCPUs (AMD EPYC).", "rev-vdW-DF2 single point on a slab in our DFT code, with a search for lower electronic states, 3 runs (56 to 67 atoms): 19 to 280 s each on 16 vCPUs (AMD EPYC).", "r²SCAN+rVV10 single point on a slab in our DFT code, with a search for lower electronic states, 2 runs (56 to 67 atoms): 134 to 153 s each on 16 vCPUs (AMD EPYC).", "optB88-vdW single point on a slab in our DFT code, with a search for lower electronic states, 2 runs (56 to 67 atoms): 43 to 45 s each on 16 vCPUs (AMD EPYC).", "RPBE single point on a slab in our DFT code, with a search for lower electronic states, 2 runs (56 to 67 atoms): 65 to 71 s each on 16 vCPUs (AMD EPYC, Intel Xeon).", "searches for saddles and their ends with a learned potential, and not DFT (67 atoms): 17 s on one shared H100.", "rev-vdW-DF2 force constants of an adsorbate by finite differences in our DFT code, 2 runs (67 atoms): 296 to 859 s each on 16 vCPUs (AMD EPYC)."]}